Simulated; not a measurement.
{"formula": "Dy11In6Si4", "space_group": "I4/mmm", "property": "Bader charges", "method": {"name": "r²SCAN, with Bader's analysis of the density", "program": "our DFT code", "known_error": "In our tests on ten compounds of lanthanides with 4f in the core, our DFT code's charge on the lanthanide was 0.03 to 0.08 e higher than VASP's, and no other element's differed by more."}, "notes": ["Sites are numbered by element in the order of the structure's list, and are given only where an element's atoms differ by 0.05 e or more.", "A Bader charge is not an oxidation state: in a salt it's usually smaller, and in an alloy it also counts how the atoms share the space.", "Our own script averages the atoms' charges, and gives any maximum of the density on a bond between two like atoms of a non-metal or metalloid to those atoms.", "Electrons between the atoms, as in an electride, count as an atom's unless the density has a maximum there.", "The remaining notes are on the crystal's structure and ground state.", "Dy is calculated as trivalent, with its 4f electrons held in the core, so their moment and levels are left out. Its PAW file is pslibrary's, regenerated with an added f projector that was set by agreement with VASP."], "values": {"mean_charges_e": {"Dy": 1.42, "In": -1.23, "Si": -2.06}, "charges_of_unlike_sites_e": {"Dy1": 1.42, "Dy2": 1.46, "Dy3": 1.44, "Dy4": 1.37, "In1": -0.83, "In2": -1.43, "Si1": -2.08, "Si2": -2.12, "Si3": -2.01}, "mean_basin_volumes_Å3": {"Dy": 19.0, "In": 31.8, "Si": 32.1}}, "structure": {"cell": {"a": 11.438, "c": 16.156}, "sites": [["Dy", "4e", 0, 0, 0.3317], ["Dy", "8h", 0.1675, 0.1675, 0], ["Dy", "16n", 0, 0.2504, 0.1864], ["Dy", "16n", 0, 0.3469, 0.3996], ["In", "8h", 0.3716, 0.3716, 0], ["In", "16m", 0.2062, 0.2062, 0.3295], ["Si", "4d", 0, 0.5, 0.25], ["Si", "4e", 0, 0, 0.1219], ["Si", "8i", 0.3463, 0, 0]], "relaxed_in": "r²SCAN", "starting_structure": "a calculated one from the Materials Project"}, "ground_state": {"method": "r²SCAN", "program": "our DFT code", "energy_above_hull_meV_per_atom": 0, "magnetic_order_without_4f_moments": "none"}, "run_times": {"this_property": ["Our DFT code, r²SCAN single point with Bader charges (42 atoms, 5×5×5 k-mesh): 38 s on 16 vCPUs (AMD EPYC)."]}}